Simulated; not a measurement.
{"formula": "Cu2Ga2SeS3", "space_group": "C2", "property": "core-level binding energy in X-ray photoemission", "of": {"line": "Se 3d5/2"}, "method": {"name": "HSE06 without the valence electrons' spin–orbit coupling, with a core electron taken out of one atom in a supercell of 48 atoms, and the valence electrons relaxed (ΔSCF)", "program": "dft", "known_error": "In our tests without moments, this calculation in HSE06 put 15 measured lines of elements past Ti too low by 0.4 to 2.8 eV, so only differences between one element's crystals should be set against measurements."}, "notes": ["The hole leaves the supercell charged. The DFT code adds 0.27 eV for its periodic images, with the electrons' permittivity of 7.8 to 7.9 that it gives in r²SCAN.", "Counted from the valence band's top, an energy tells as much of that top as of the atom's charge, and a spectrum that is counted from the Fermi level would lie higher.", "The energies are the calculation's own, with no measured line to set their scale. In the supercell, the DFT code's search for a lower state of the electrons was off. Satellites, vibrations and surfaces are left out.", "The remaining notes are on the crystal's structure and ground state.", "r²SCAN puts Cu's and Ag's filled d levels too high, so such a compound's gap is typically 0.6 to 1.1 eV too narrow, and can close."], "structure": {"cell": {"a": 11.926, "b": 5.38, "c": 5.397, "beta": 116.67}, "sites": [["Cu", "4c", 0.1324, 0, 0.8679], ["Ga", "4c", 0.1267, 0.4804, 0.3825], ["Se", "2a", 0, 0.7444, 0], ["S", "2b", 0, 0.2353, 0.5], ["S", "4c", 0.2498, 0.2355, 0.2522]], "relaxed_in": "r²SCAN", "starting_structure": "a calculated one from the Open Quantum Materials Database"}, "values": {"binding_energy_from_the_valence_band_top_eV": 53.33, "counted_from": "the valence band's top"}, "ground_state": {"method": "r²SCAN", "program": "dft", "energy_above_hull_meV_per_atom": 5, "magnetic_order": "none"}, "notes_on_the_results": {"notes": ["The same calculation in plain r²SCAN gives 54.95 eV. Part of that difference is the core's own, and alike in all of the element's crystals."]}, "run_times": {"this_property": ["HSE06 single point (8 atoms, 48 k-points): 13 s on 16 vCPUs (AMD EPYC).", "r²SCAN DFPT permittivity and Born charges with their ground state (8 atoms, 200 k-points, 8×8×8 k-mesh for the density and further k-points of its own for the field's response): 62 s on 16 vCPUs (AMD EPYC).", "pydefect, image-charge correction: 1 s on 4 vCPUs (AMD EPYC).", "HSE06 ΔSCF core-level binding energy from a ground state and a spin-polarised core-hole run (48 atoms, 8 k-points): 31 min on 32 vCPUs (AMD EPYC).", "r²SCAN single point (8 atoms, 48 k-points): 5 s on 4 vCPUs (AMD EPYC).", "r²SCAN ΔSCF core-level binding energy from a ground state and a spin-polarised core-hole run (48 atoms, 8 k-points): 1.8 min on 16 vCPUs (AMD EPYC).", "Together these used 17 vCPU-hours."]}}